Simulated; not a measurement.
{"title": "Ge₂H₆(g) → Ge₂H₅* + H*, at the two atoms of one dimer (bare Si and bare Si) on otherwise H-covered Si(001)-2×1", "sort": "dissociative adsorption", "process": "epitaxy on Si from the vapour, or its doping, pretreatment or contamination", "equation": "Ge₂H₆(g) → Ge₂H₅* + H*", "surface": "H-covered Si(001)-2×1: rows of dimers, eight to a cell. Each dangling bond bears H, except at the reacting site. The site is the two atoms of one dimer (Si and Si), which are bare. What it costs to uncover a site isn't counted. In the equation, * marks a group on the surface.", "molecules": ["digermane"], "series": [{"series": "dissociative adsorption, as the reaction changes (crystal: Si; face: (001)-2×1; cover of the other sites: H; at the two atoms of one dimer (bare Si and bare Si))", "what_changes": "the reaction", "here": "Ge₂H₆(g) → Ge₂H₅* + H*"}, {"series": "dissociative adsorption, as the cover of the other sites changes (reaction: Ge₂H₆(g) → Ge₂H₅* + H*; crystal: Si; face: (001)-2×1; at the two atoms of one dimer (bare Si and bare Si))", "what_changes": "the cover of the other sites", "here": "H"}, {"series": "dissociative adsorption, as the crystal changes (reaction: Ge₂H₆(g) → Ge₂H₅* + H*; face: (001)-2×1; cover of the other sites: H; site: the two atoms of one dimer)", "what_changes": "the crystal", "here": "Si, at the two atoms of one dimer (bare Si and bare Si)"}, {"series": "dissociative adsorption, as the face changes (reaction: Ge₂H₆(g) → Ge₂H₅* + H*; crystal: Si; cover of the other sites: H)", "what_changes": "the face", "here": "(001)-2×1, at the two atoms of one dimer (bare Si and bare Si)"}, {"series": "dissociative adsorption, as the site changes (reaction: Ge₂H₆(g) → Ge₂H₅* + H*; crystal: Si; face: (001)-2×1; cover of the other sites: H)", "what_changes": "the site", "here": "at the two atoms of one dimer (bare Si and bare Si)"}, {"series": "dissociative adsorption, as the site's atoms change (reaction: Ge₂H₆(g) → Ge₂H₅* + H*; crystal: Si; face: (001)-2×1; cover of the other sites: H; site: the two atoms of one dimer)", "what_changes": "the site's atoms", "here": "at the two atoms of one dimer (bare Si and bare Si)"}], "method": {"slab": "The slab has 7 atomic layers, and was built at the bulk's r²SCAN+rVV10 lattice constants. Its lowest two layers are held, as is the underside's ending of H. The top's reconstruction and cover were chosen, and weren't tested against others. For this record DFT relaxed all but the 64 held atoms of the slab's 158 (Si₁₁₂H₄₆), in a periodic cell of 15.37 by 15.37 Å at 90° (2.36 nm²) that is 27.5 Å high.", "dft": "Plane-wave PAW DFT in our DFT code, with a cutoff of 510 eV (around which the plane waves fade out), the single k-point (0.25, 0.25), Gaussian smearing of 0.02 eV and a dipole correction. Each gas is one molecule in a box, at the same cutoff. Structures were converged on r²SCAN+rVV10's own forces, to 0.03 eV/Å unless a doubt says otherwise, by our optimiser, in which a learned potential only chooses the next point. Each energy is then a single point with a search for lower electronic states, magnetic ones included. The values in HSE06-D3(BJ), rev-vdW-DF2 and RPBE are such single points on r²SCAN+rVV10's structures, and not those methods' own minima or saddles. RPBE has no dispersion term, so can put a state that dispersion binds, as it does a large adsorbed molecule, far too high.", "search": "Paths were searched with the potential PET-MAD (PET-MAD-S 1.6, learned from r²SCAN without spin), with D3(BJ) added. From 2 choices of reacting atoms it relaxed 112 poses with the bonds half made, tried to climb from 20 of them to saddles, and drove the bonds from 10 other starts, and found 6 paths, repeats included. 4 of the lowest paths were then tried in DFT. The record gives one that runs downhill from the gas if there is one, and otherwise the lowest, preferring those without side reactions. Each saddle has a negative curvature in DFT, and was followed down on both sides. A lower path, or another reaction altogether, may exist. Any barrier between the gas and the path's start wasn't searched for in DFT.", "clusters": "A value “on a cluster” is the slab's in HSE06-D3(BJ), plus the named method's less HSE06-D3(BJ)'s on H18Ge2Si9, which is cut from each structure around the reacting atoms, with H on its 12 cut bonds. A gas is its own cluster. Those runs are our DFT code's, all-electron and scalar-relativistic, with the functionals in x2c-TZVPPall with added diffuse functions, and with no counterpoise correction. Whatever the cluster leaves out, such as most of a molecule's binding by dispersion, stays the hybrid's. As a test of the cut, the change from r²SCAN+rVV10 to HSE06-D3(BJ) in the barrier differs by 0.01 eV between cluster and slab, or 6% of that value.", "zero_point_terms": "They are harmonic, from the vibrations of 14 atoms at and around the reacting bonds, with all the others held. Each is for r²SCAN+rVV10's own states, and needn't suit a method whose value is between others.", "warnings": "The optimiser's points go through the program's interface for dynamics, which can warn of a trajectory's energy whenever the search jumps to an unrelated structure. A real change of electronic state at a given structure shows against its single point, and is then listed as a doubt."}, "known_errors": ["This sort of step missed our check against measurements. Against 3 measured activation energies of hydrides' and HCl's sticking on Si(001) and Ge(001), with zero-point terms added and the lowest of our mechanisms for each, r²SCAN+rVV10 was off by 0.33 eV on average (98% of their mean size), and too low in each. On the same structures the error was 0.26 eV (77%) in HSE06-D3(BJ), 0.21 eV (62%) in rev-vdW-DF2, 0.19 eV (57%) in RPBE. An apparent activation energy of sticking is only a rough measure of the saddle's energy from the gas.", "In 94 random steps of this kind, a second search with two to four times the tries found a path more than 0.1 eV lower, or one with no barrier, in 6, where barriers averaged 1.0 eV. Six slower ones hadn't ended, and neither search can find a mechanism that wasn't among its routes.", "On our structures, mostly of non-metals, VASP's single points repeated 133 of r²SCAN+rVV10's barriers to 0.008 eV on average (1% of their mean size), and 159 reaction energies to 0.012 eV (1%). A finer k-mesh moved such values by under 0.01 eV on average (under 1%), and by 0.17 eV at most.", "Energies are electronic ones, extrapolated to no smearing, with no zero-point, thermal or entropy terms and no spin–orbit coupling. They hold for this slab and coverage, and the slab's size wasn't varied for this case."], "reacting_bonds": {"site_and_mechanism": "Ge₂H₅ goes to a surface Si atom and H to the other", "bonds_to_form": ["Ge160–Si12", "H161–Si11"], "bonds_to_break": ["Ge160–H161"]}, "outcome": "One saddle was found on the path.", "values": [{"quantity": "barrier", "definition": "The energy of the saddle less that of the path's start.", "eV": {"r²SCAN+rVV10": 0.23, "HSE06-D3(BJ)": 0.23, "rev-vdW-DF2": 0.24, "RPBE": 0.22, "ωB97M-V on a cluster": 0.35}, "agreement": "The slab's 3 methods with dispersion span 0.01 eV, or 4% of r²SCAN+rVV10's value.", "zero_point_term_to_add_eV": {"r²SCAN+rVV10": -0.02}}, {"quantity": "saddle's energy from the gas", "definition": "The energy of the saddle less that of the reactants apart. It's negative where the saddle lies below the gas's level.", "eV": {"r²SCAN+rVV10": -0.26, "HSE06-D3(BJ)": -0.44, "rev-vdW-DF2": -0.23, "RPBE": 0.32, "ωB97M-V on a cluster": -0.25}, "agreement": "The slab's 3 methods with dispersion agree on the sign, and span 0.21 eV, or 81% of r²SCAN+rVV10's value. RPBE, without dispersion, has the opposite sign to r²SCAN+rVV10.", "zero_point_term_to_add_eV": {"r²SCAN+rVV10": -0.01}}, {"quantity": "reverse barrier", "definition": "The energy of the saddle less that of the path's end.", "eV": {"r²SCAN+rVV10": 2.41, "HSE06-D3(BJ)": 2.4, "rev-vdW-DF2": 2.23, "RPBE": 2.12, "ωB97M-V on a cluster": 2.55}, "agreement": "The slab's 3 methods with dispersion span 0.18 eV, or 7% of r²SCAN+rVV10's value.", "zero_point_term_to_add_eV": {"r²SCAN+rVV10": -0.05}}, {"quantity": "largest rise", "definition": "Each method's own largest rise from one state to a later one, between the reactants and the products, among the states that it calculated. In r²SCAN+rVV10 it's from the path's start to the saddle.", "eV": {"r²SCAN+rVV10": 0.23, "HSE06-D3(BJ)": 0.23, "rev-vdW-DF2": 0.24, "RPBE": 0.32, "ωB97M-V on a cluster": 0.35}, "agreement": "The slab's 3 methods with dispersion span 0.01 eV, or 4% of r²SCAN+rVV10's value.", "zero_point_term_to_add_eV": {"r²SCAN+rVV10": -0.02}}, {"quantity": "adsorption energy", "definition": "The energy of the path's start less that of the reactants apart. It's negative where the gas binds, before it reacts. Only places near the reacting sites were searched.", "eV": {"r²SCAN+rVV10": -0.49, "HSE06-D3(BJ)": -0.67, "rev-vdW-DF2": -0.47, "RPBE": 0.09, "ωB97M-V on a cluster": -0.6}, "agreement": "The slab's 3 methods with dispersion agree on the sign, and span 0.20 eV, or 41% of r²SCAN+rVV10's value. RPBE, without dispersion, has the opposite sign to r²SCAN+rVV10.", "zero_point_term_to_add_eV": {"r²SCAN+rVV10": 0.02}}, {"quantity": "reaction energy", "definition": "The energy of the path's end less that of the reactants apart. It's negative where the step releases energy. The product is the minimum in which this path ends, and may not be the lowest.", "eV": {"r²SCAN+rVV10": -2.67, "HSE06-D3(BJ)": -2.84, "rev-vdW-DF2": -2.46, "RPBE": -1.8, "ωB97M-V on a cluster": -2.8}, "agreement": "The slab's 3 methods with dispersion agree on the sign, and span 0.38 eV, or 14% of r²SCAN+rVV10's value. RPBE, without dispersion, has the same sign as r²SCAN+rVV10.", "zero_point_term_to_add_eV": {"r²SCAN+rVV10": 0.05}}], "rate_constants": {"about": "log₁₀ of rates in s⁻¹ over one saddle at one site, by harmonic transition-state theory. Each takes its method's energies, and r²SCAN+rVV10's quantum vibrations of the atoms that the zero-point terms cover, with those under 50 cm⁻¹ raised to that. The spread is that of the methods with dispersion. It isn't the whole error, since tunnelling, other paths, anharmonic motion and the other atoms' entropy are left out. None is given where a barrier is too low for the theory, or from a molecule that the method binds by under 3kT. They haven't been checked against measurements, and aren't rates of growth or etching.", "tables": [{"of": "From the gas over the saddle. It's for a free site and an ideal gas at 1 Torr, and holds while adsorbed molecules mostly desorb again. None is given where they would mostly fill the site.", "rates": [{"celsius": 400, "log10_per_second": {"r²SCAN+rVV10": 2.9, "HSE06-D3(BJ)": 4.2, "rev-vdW-DF2": 2.6, "RPBE": -1.5, "ωB97M-V on a cluster": 2.8}, "spread_in_decades": 1.6}, {"celsius": 600, "log10_per_second": {"r²SCAN+rVV10": 2.6, "HSE06-D3(BJ)": 3.6, "rev-vdW-DF2": 2.4, "RPBE": -0.8, "ωB97M-V on a cluster": 2.5}, "spread_in_decades": 1.2}, {"celsius": 800, "log10_per_second": {"r²SCAN+rVV10": 2.4, "HSE06-D3(BJ)": 3.3, "rev-vdW-DF2": 2.3, "RPBE": -0.3, "ωB97M-V on a cluster": 2.4}, "spread_in_decades": 1.0}, {"celsius": 1000, "log10_per_second": {"r²SCAN+rVV10": 2.4, "HSE06-D3(BJ)": 3.1, "rev-vdW-DF2": 2.2, "RPBE": 0.1, "ωB97M-V on a cluster": 2.3}, "spread_in_decades": 0.9}]}, {"of": "From the path's start over the saddle. The molecule can desorb instead, so this doesn't rank gases by how readily they react.", "rates": [{"celsius": 400, "log10_per_second": {"r²SCAN+rVV10": 10.7, "HSE06-D3(BJ)": 10.7, "rev-vdW-DF2": 10.6, "RPBE": null, "ωB97M-V on a cluster": 9.8}, "spread_in_decades": 0.9}, {"celsius": 600, "log10_per_second": {"r²SCAN+rVV10": 11.1, "HSE06-D3(BJ)": 11.1, "rev-vdW-DF2": 11.0, "RPBE": null, "ωB97M-V on a cluster": 10.4}, "spread_in_decades": 0.7}, {"celsius": 800, "log10_per_second": {"r²SCAN+rVV10": 11.3, "HSE06-D3(BJ)": 11.3, "rev-vdW-DF2": 11.2, "RPBE": null, "ωB97M-V on a cluster": 10.8}, "spread_in_decades": 0.5}, {"celsius": 1000, "log10_per_second": {"r²SCAN+rVV10": 11.5, "HSE06-D3(BJ)": 11.5, "rev-vdW-DF2": 11.4, "RPBE": null, "ωB97M-V on a cluster": 11.0}, "spread_in_decades": 0.5}]}, {"of": "Backwards from the path's end over the saddle.", "rates": [{"celsius": 400, "log10_per_second": {"r²SCAN+rVV10": -4.8, "HSE06-D3(BJ)": -4.7, "rev-vdW-DF2": -3.5, "RPBE": -2.6, "ωB97M-V on a cluster": -5.9}, "spread_in_decades": 2.4}, {"celsius": 600, "log10_per_second": {"r²SCAN+rVV10": -0.7, "HSE06-D3(BJ)": -0.7, "rev-vdW-DF2": 0.3, "RPBE": 1.0, "ωB97M-V on a cluster": -1.5}, "spread_in_decades": 1.8}, {"celsius": 800, "log10_per_second": {"r²SCAN+rVV10": 1.8, "HSE06-D3(BJ)": 1.9, "rev-vdW-DF2": 2.7, "RPBE": 3.2, "ωB97M-V on a cluster": 1.2}, "spread_in_decades": 1.5}, {"celsius": 1000, "log10_per_second": {"r²SCAN+rVV10": 3.6, "HSE06-D3(BJ)": 3.7, "rev-vdW-DF2": 4.3, "RPBE": 4.8, "ωB97M-V on a cluster": 3.1}, "spread_in_decades": 1.2}]}]}, "notes": ["HSE06-D3(BJ)'s values, and those on a cluster that build on them, are less sure, since the program warned of the surface before the step (dispersion reference change)."], "states": {"about": "All of these are r²SCAN+rVV10's, unless a key names another method. An atom's number is its place in the cell, and a bonded neighbour is any atom within about 1.3 times the sum of the covalent radii, which at a saddle can be a mere contact. Energies count from the surface before the step, with any arriving gas far away. An imaginary wavenumber is from DFT's curvature along a direction that the optimiser's model gave, so its size is a lower limit. Stiff vibrations are the harmonic ones above 1300 cm⁻¹, of the atoms around the reacting bonds alone. Bader's charges are left out where their basins were doubtful, and on a slab with covalent bonds between like atoms, where their signs can mislead. Löwdin's are on another scale, and are too positive by the electrons that their orbitals miss, as their mean shows. A slab's gap and edges are those of the whole thin slab at its k-points, surface states and underside included, so they aren't the material's own. Those points omit Γ, so they can overstate even the slab's gap, and serve only to compare states. Where a molecule has no bound empty level, its LUMO is a state of its box. The dipole is the whole cell's, and is positive where its positive end is on top.", "in_order": [{"state": "the surface before the step", "is": "a minimum", "bonded_neighbours_Å": {"Si11": "Si12 2.30, Si23 2.38, Si27 2.38", "Si12": "Si11 2.30, Si28 2.33, Si24 2.33"}, "loewdin_charges_e": {"Si11": -0.14, "Si12": 0.22, "mean of all atoms": 0.04}, "gap_eV": {"r²SCAN+rVV10": 1.17, "HSE06-D3(BJ)": 1.56}, "band_edges_from_the_vacuum_eV": {"r²SCAN+rVV10": {"highest_filled": -5.15, "lowest_empty": -3.97}, "HSE06-D3(BJ)": {"highest_filled": -5.33, "lowest_empty": -3.77}}, "dipole_e_Å": 0.14}, {"state": "the arriving gas", "is": "a molecule of Ge₂H₆", "lengths_Å": {"Ge160–H161": 1.52}, "stiff_vibrations_per_cm": [2136, 2141, 2145, 2146, 2155, 2156], "bonded_neighbours_Å": {"Ge160": "H162 1.52, H163 1.52, H161 1.52, Ge159 2.40", "H161": "Ge160 1.52"}, "loewdin_charges_e": {"Ge160": 0.28, "H161": -0.04, "mean of all atoms": 0.04}, "homo_lumo_gap_eV": {"r²SCAN+rVV10": 6.99, "HSE06-D3(BJ)": 7.16}}, {"state": "the path's start", "is": "a minimum", "energy_eV": -0.49, "lengths_Å": {"Ge160–Si12": 3.73, "H161–Si11": 1.78, "Ge160–H161": 1.62}, "stiff_vibrations_per_cm": [1696, 2101, 2125, 2172, 2178, 2193], "bonded_neighbours_Å": {"Si11": "H161 1.78, Si27 2.35, Si23 2.35, Si12 2.38", "Si12": "Si11 2.38, Si28 2.39, Si24 2.39", "Ge160": "H163 1.52, H162 1.53, H161 1.62, Ge159 2.40", "H161": "Ge160 1.62, Si11 1.78"}, "loewdin_charges_e": {"Si11": 0.24, "Si12": -0.23, "Ge160": 0.38, "H161": -0.05, "mean of all atoms": 0.04}, "gap_eV": {"r²SCAN+rVV10": 1.49, "HSE06-D3(BJ)": 1.93}, "dipole_e_Å": 0.61}, {"state": "the saddle", "is": "a saddle", "energy_eV": -0.26, "lengths_Å": {"Ge160–Si12": 3.03, "H161–Si11": 1.59, "Ge160–H161": 1.83}, "angles_deg": {"H161–Ge160–Si12": 75, "Ge160–H161–Si11": 117}, "imaginary_wavenumber_per_cm": 137, "stiff_vibrations_per_cm": [1713, 2010, 2096, 2130, 2167, 2182], "bonded_neighbours_Å": {"Si11": "H161 1.59, Si27 2.35, Si23 2.35, Si12 2.39, Ge160 2.91", "Si12": "Si28 2.38, Si24 2.38, Si11 2.39", "Ge160": "H163 1.52, H162 1.55, H161 1.83, Ge159 2.40, Si11 2.91", "H161": "Si11 1.59, Ge160 1.83"}, "loewdin_charges_e": {"Si11": 0.22, "Si12": -0.22, "Ge160": 0.39, "H161": -0.05, "mean of all atoms": 0.04}, "gap_eV": {"r²SCAN+rVV10": 1.42, "HSE06-D3(BJ)": 1.83}, "dipole_e_Å": 0.53}, {"state": "the path's end", "is": "a minimum", "energy_eV": -2.67, "lengths_Å": {"Ge160–Si12": 2.39, "H161–Si11": 1.49, "Ge160–H161": 4.05}, "stiff_vibrations_per_cm": [2081, 2106, 2122, 2139, 2148, 2155], "bonded_neighbours_Å": {"Si11": "H161 1.49, Si23 2.36, Si27 2.36, Si12 2.41", "Si12": "Si28 2.36, Si24 2.36, Si11 2.41, Ge160 2.39", "Ge160": "H162 1.53, H163 1.53, Si12 2.39, Ge159 2.40", "H161": "Si11 1.49"}, "loewdin_charges_e": {"Si11": 0.16, "Si12": 0.04, "Ge160": 0.14, "H161": -0.05, "mean of all atoms": 0.04}, "gap_eV": {"r²SCAN+rVV10": 1.97, "HSE06-D3(BJ)": 2.43}, "dipole_e_Å": 0.22}]}, "structures": {"about": "Positions in Å of the reacting groups and the atoms that hold them, with the vacuum along +z. The slab is periodic in its plane, so two bonded atoms may be printed a cell apart. The minima and saddles are r²SCAN+rVV10's.", "the path's start": "Si11 8.69 7.69 14.70; Si12 10.99 7.69 15.28; Si23 7.80 5.73 13.75; Si24 11.41 5.84 13.81; Si27 7.80 9.64 13.75; Si28 11.41 9.53 13.81; Ge159 9.63 6.41 18.65; Ge160 8.17 8.07 17.69; H161 7.77 7.54 16.21; H162 6.77 8.18 18.30; H163 8.76 9.45 17.46; H164 8.90 5.86 19.87; H165 9.86 5.31 17.63; H166 10.93 7.07 19.06", "the saddle": "Si11 8.58 7.69 14.77; Si12 10.93 7.68 15.19; Si23 7.80 5.72 13.75; Si24 11.42 5.81 13.80; Si27 7.80 9.65 13.74; Si28 11.42 9.55 13.80; Ge159 10.52 6.50 18.70; Ge160 9.15 8.14 17.59; H161 8.00 7.67 16.25; H162 7.77 8.23 18.29; H163 9.62 9.57 17.40; H164 10.09 6.37 20.16; H165 10.31 5.18 17.99; H166 11.96 6.96 18.58", "the path's end": "Si11 8.42 7.69 14.99; Si12 10.83 7.71 14.99; Si23 7.80 5.77 13.77; Si24 11.43 5.77 13.78; Si27 7.80 9.61 13.77; Si28 11.41 9.61 13.74; Ge159 13.06 6.02 17.88; Ge160 11.85 7.96 17.13; H161 7.89 7.70 16.39; H162 10.83 8.39 18.18; H163 12.87 9.11 17.00; H164 12.13 5.03 18.58; H165 13.69 5.34 16.67; H166 14.17 6.43 18.85"}, "run_times": ["relaxations with the learned potential PET-MAD and D3(BJ) (158 atoms): 36 s on 8 vCPUs (Intel Xeon).", "search for the step's paths with the learned potential PET-MAD and D3(BJ) (166 atoms): 3,684 s on 16 vCPUs (AMD EPYC).", "r²SCAN+rVV10 relaxation in our DFT code, with the learned potential PET-MAD choosing the steps, 4 runs (158 to 166 atoms): 67 to 204 s each on 16 vCPUs (AMD EPYC).", "r²SCAN+rVV10 single point in our DFT code, with a search for lower electronic states, 7 runs (158 to 166 atoms): 149 to 304 s each on 16 vCPUs (AMD EPYC, Intel Xeon).", "r²SCAN+rVV10 relaxation of a molecule in our DFT code, with the learned potential PET-MAD choosing the steps (8 atoms): 21 s on 8 vCPUs (AMD EPYC).", "r²SCAN+rVV10 single point of a molecule in our DFT code, with a search for lower electronic states (8 atoms): 20 s on 8 vCPUs (AMD EPYC).", "r²SCAN+rVV10 search for saddles and their ends in our DFT code, with the learned potential PET-MAD choosing the steps (166 atoms): 1,674 s on 16 vCPUs (Intel Xeon).", "rev-vdW-DF2 single point of a molecule in our DFT code, with a search for lower electronic states (8 atoms): 14 s on 8 vCPUs (AMD EPYC).", "RPBE single point of a molecule in our DFT code, with a search for lower electronic states (8 atoms): 6 s on 8 vCPUs (AMD EPYC).", "HSE06-D3(BJ) single point of a molecule in our DFT code, with a search for lower electronic states (8 atoms): 18 s on 8 vCPUs (AMD EPYC).", "rev-vdW-DF2 single point in our DFT code, with a search for lower electronic states (158 atoms): 67 s on 16 vCPUs (AMD EPYC).", "RPBE single point in our DFT code, with a search for lower electronic states (158 atoms): 57 s on 16 vCPUs (AMD EPYC).", "HSE06-D3(BJ) single point in our DFT code, with a search for lower electronic states (158 atoms): 22 s on one H200.", "rev-vdW-DF2 single points on 3 structures in our DFT code, with a search for lower electronic states (166 atoms): 381 s on 16 vCPUs (AMD EPYC).", "RPBE single points on 3 structures in our DFT code, with a search for lower electronic states (166 atoms): 270 s on 16 vCPUs (AMD EPYC).", "HSE06-D3(BJ) single points on 3 structures in our DFT code, with a search for lower electronic states (166 atoms): 60 s on one H200.", "r²SCAN+rVV10 force constants by finite differences in our DFT code, 4 runs (158 to 166 atoms): 352 to 1,624 s each on 16 vCPUs (AMD EPYC, Intel Xeon).", "r²SCAN+rVV10 force constants by finite differences in our DFT code (8 atoms): 106 s on 8 vCPUs (AMD EPYC).", "single points of a molecule or a capped cluster in HSE06-D3(BJ), ωB97M-V, r²SCAN+rVV10, in a triple-zeta basis, in our DFT code, 5 runs (8 to 29 atoms): 7 to 59 s each on 8 vCPUs (AMD EPYC)."]}